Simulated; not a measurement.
{"formula": "Ba2ZnIrO6", "space_group": "Fm-3m", "property": "band gap", "method": {"name": "HSE06, without phonons or spin–orbit coupling", "program": "dft", "known_error": "In our one test on a magnet of a 4d or 5d metal HSE06's gap was about 2 eV wider than the measured one, and in 44 magnetic insulators of 3d metals it missed by 0.7 eV on average."}, "notes": ["Whether the gap is direct is judged in the zone of the magnetic cell, which is twice as large as the crystal's primitive cell and folds its bands.", "Spin–orbit coupling, which is left out, may change this gap.", "The remaining notes are on the crystal's structure and ground state.", "The magnetic orders were compared without spin–orbit coupling, which is strong on Ir, and can change which is lowest.", "r²SCAN can choose the wrong magnetic order, or give one to a crystal that really has none."], "values": {"band_gap_eV": 1.8, "gap_type": "indirect", "least_direct_gap_eV": 1.91, "band_gap_with_spin_orbit_eV": null}, "structure": {"cell": {"a": 8.096}, "sites": [["Ba", "8c", 0.25, 0.25, 0.25], ["Zn", "4a", 0, 0, 0], ["Ir", "4b", 0.5, 0.5, 0.5], ["O", "24e", 0.2602, 0, 0]], "relaxed_in": "r²SCAN", "starting_structure": "a calculated one from the Alexandria database"}, "ground_state": {"method": "r²SCAN", "program": "dft", "energy_above_hull_meV_per_atom": 0, "band_gap_eV": 0.65, "band_gap_with_spin_orbit_eV": 0.64, "magnetic_order": "antiferromagnetic"}, "notes_on_the_results": {"notes": ["HSE06 with spin–orbit coupling isn't set up here for magnets. The change that the coupling makes in r²SCAN would leave a gap of 1.80 eV, but what it does to this partly filled shell there needn't hold in HSE06."]}, "run_times": {"this_property": ["HSE06 single point with band energies (20 atoms, 32 k-points, bands at 3 k-points, spin-polarised): 44 s on 16 vCPUs (AMD EPYC)."]}}